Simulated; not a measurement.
{"formula": "WMnIr6", "space_group": "P-6m2", "property": "magnetic ground state among collinear orders", "method": {"name": "r²SCAN", "program": "dft", "known_error": "On metals of V to Ni other than oxides and halides in our tests, it told rightly whether a magnet has a net moment or is an antiferromagnet in 82 of 96, made strong magnets' net moments 14% too large on average, and gave moments to 13 of 22 that have no magnetic order. Its competing phases and elements may have used any of our builds. Put on one zero, their energies agreed within 0.13 meV per atom in nine of ten, but about one magnetic run in fifty ended in another state."}, "notes": ["The moments are spins alone, and a site's is that within a sphere whose radius is about 0.4 of its atom's shortest bond.", "A label such as Ir1 counts that element's sites, in the structure's order.", "The values with spin–orbit coupling rest on a further run, with no atom moved and the spins started along c. All the others leave it out.", "Plain r²SCAN's moments in the antiferromagnetic metals that we tested were about right where the measured ones are large, but 1 to 2 μB too high where those are about 2 μB or less. Plain r²SCAN also gives moments, small or large, to many metals that have no magnetic order."], "caution": "Some of these results are doubtful; see the notes after them.", "values": {"magnetic_order": "antiferromagnetic", "kind_of_order_is_decided_in_this_method": true, "net_moment_μB_per_formula_unit": 0.0, "site_moments_μB": {"Mn": [3.55, -3.55], "Ir1": [0.07, -0.07]}, "with_spin_orbit": {"sizes_of_spin_moments_μB": {"Mn": 3.53}}, "without_it_on_the_same_k_points": {"sizes_of_spin_moments_μB": {"Mn": 3.54}}, "list_of_orders": [{"order": "the ground state's order (spins opposed in none of the Mn–Mn pairs at 4.38 Å and 2/3 at 5.48 Å)", "energy_meV_per_magnetic_atom": -115}, {"order": "parallel spins", "energy_meV_per_magnetic_atom": 0}, {"order": "spins opposed in all of the Mn–Mn pairs at 4.38 Å and 2/3 at 5.48 Å", "energy_meV_per_magnetic_atom": 71}, {"order": "spins opposed in all of the Mn–Mn pairs at 4.38 Å and none at 5.48 Å", "energy_meV_per_magnetic_atom": 72}]}, "structure": {"cell": {"a": 5.484, "c": 4.37}, "sites": [["W", "1a", 0, 0, 0], ["Mn", "1d", "1/3", "2/3", 0.5], ["Ir", "3j", 0.4989, 0.5011, 0], ["Ir", "3k", 0.8322, 0.1678, 0.5]], "relaxed_in": "r²SCAN", "starting_structure": "a calculated one from the Open Quantum Materials Database"}, "ground_state": {"method": "r²SCAN", "program": "dft", "energy_above_hull_meV_per_atom": 0}, "notes_on_the_results": {"notes": ["By their coarse meshes of k-points, the list's energies can be several meV off.", "Spins are parallel out to 4.37 Å, and opposed in 2/3 of the Mn–Mn pairs at 5.48 Å and in 2/3 at 7.01 Å. The spins form alternating (100) layers, 4.7 Å apart.", "This is the lowest state found from four collinear starts. The list's distances and energies, per Mn, are from rougher runs with fewer k-points, on the structure relaxed from parallel spins. With the two compared states relaxed and with the full k-points, this state lies 118 meV per Mn below parallel spins.", "By our own fit to the orders' energies, the couplings compete. So a non-collinear order, which this search leaves out, is likely to be lower."]}}